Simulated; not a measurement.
{"formula": "CaAlO(BO3)", "space_group": "Ccc2", "property": "Raman spectrum", "method": {"name": "harmonic modes at Γ, from force constants, Born charges and Raman tensors by perturbation theory in r²SCAN, with Placzek's formula for a powder's areas at 532 nm and 300 K, off resonance", "program": "The DFT code, with our own scripts for the modes, their symmetries and their areas", "known_error": "In our tests on 40 insulators, half of 110 measured Raman lines were met within 1.4%, and nine in ten within 7%; the line of largest area was the one that is measured strongest in 8 of 10 crystals (whose spectra we took from memory), and no efficiency was set against a measured one."}, "notes": ["Strongest means of largest area. Widths aren't calculated, and a narrow line may stand taller.", "Only a few kinds of bond are examined in naming a mode's motion, so it may also stretch others.", "Stability away from Γ wasn't calculated.", "The remaining notes are on the crystal's structure and ground state.", "The gap in r²SCAN is typically 20 to 30% too narrow, by our tests."], "values": {"lines_allowed_by_symmetry": 81, "strongest_line_cm-1": 503, "strongest_line_percent_of_area": 18, "strongest_line_efficiency_1e-9_per_cm_per_sr": 10, "total_efficiency_1e-9_per_cm_per_sr": 56, "lines": [{"frequency_cm-1": 83, "symmetry": "A2", "area_percent_of_strongest": 16, "kinetic_energy_and_motion": "O 71%, Ca 16%; shifts BO₃ groups"}, {"frequency_cm-1": 89, "symmetry": "B2", "area_percent_of_strongest": 4, "kinetic_energy_and_motion": "O 44%, Ca 25%, Al 23%"}, {"frequency_cm-1": 105, "symmetry": "A1", "area_percent_of_strongest": 15, "kinetic_energy_and_motion": "O 73%, Al 16%"}, {"frequency_cm-1": 120, "symmetry": "A2", "area_percent_of_strongest": 6, "kinetic_energy_and_motion": "O 47%, Al 29%, Ca 17%"}, {"frequency_cm-1": 129, "symmetry": "A1", "area_percent_of_strongest": 20, "kinetic_energy_and_motion": "O 54%, Al 28%"}, {"frequency_cm-1": 130, "symmetry": "B1", "area_percent_of_strongest": 4, "kinetic_energy_and_motion": "O 80%"}, {"frequency_cm-1": 138, "symmetry": "B2", "area_percent_of_strongest": "<1", "kinetic_energy_and_motion": "O 68%, Ca 22%; turns BO₃ groups"}, {"frequency_cm-1": 142, "symmetry": "B1", "area_percent_of_strongest": 14, "kinetic_energy_and_motion": "Ca 62%, O 29%"}, {"frequency_cm-1": 166, "symmetry": "B1", "area_percent_of_strongest": 7, "kinetic_energy_and_motion": "O 77%; shifts BO₃ groups"}, {"frequency_cm-1": 168, "symmetry": "A2", "area_percent_of_strongest": 2, "kinetic_energy_and_motion": "Ca 59%, O 33%"}, {"frequency_cm-1": 169, "symmetry": "A1", "area_percent_of_strongest": 3, "kinetic_energy_and_motion": "Ca 53%, O 30%, Al 17%"}, {"frequency_cm-1": 172, "symmetry": "B2", "area_percent_of_strongest": 1, "kinetic_energy_and_motion": "Ca 45%, O 40%, Al 15%"}, {"frequency_cm-1": 181, "symmetry": "A2", "area_percent_of_strongest": "<1", "kinetic_energy_and_motion": "O 66%, Al 20%; turns BO₃ groups"}, {"frequency_cm-1": 187, "symmetry": "B1", "area_percent_of_strongest": "<1", "kinetic_energy_and_motion": "Ca 70%, O 25%"}, {"frequency_cm-1": 193, "symmetry": "A2", "area_percent_of_strongest": 2, "kinetic_energy_and_motion": "Ca 64%, O 34%"}, {"frequency_cm-1": 201, "symmetry": "B2", "area_percent_of_strongest": "<1", "kinetic_energy_and_motion": "Ca 59%, O 32%"}, {"frequency_cm-1": 210, "symmetry": "B2", "area_percent_of_strongest": 4, "kinetic_energy_and_motion": "O 71%, Al 22%"}, {"frequency_cm-1": 216, "symmetry": "A1", "area_percent_of_strongest": 4, "kinetic_energy_and_motion": "Ca 56%, O 33%"}, {"frequency_cm-1": 226, "symmetry": "A1", "area_percent_of_strongest": 5, "kinetic_energy_and_motion": "O 73%"}, {"frequency_cm-1": 231, "symmetry": "B1", "area_percent_of_strongest": 1, "kinetic_energy_and_motion": "O 85%; turns BO₃ groups"}, {"frequency_cm-1": 235, "symmetry": "A2", "area_percent_of_strongest": "<1", "kinetic_energy_and_motion": "O 54%, Ca 39%"}, {"frequency_cm-1": 238, "symmetry": "B2", "area_percent_of_strongest": 1, "kinetic_energy_and_motion": "Ca 52%, O 45%"}, {"frequency_cm-1": 245, "symmetry": "A2", "area_percent_of_strongest": 2, "kinetic_energy_and_motion": "O 52%, Ca 42%"}, {"frequency_cm-1": 249, "symmetry": "B1", "area_percent_of_strongest": 2, "kinetic_energy_and_motion": "Ca 59%, O 35%"}, {"frequency_cm-1": 253, "symmetry": "B2", "area_percent_of_strongest": 1, "kinetic_energy_and_motion": "O 73%, Ca 18%"}, {"frequency_cm-1": 257, "symmetry": "A1", "area_percent_of_strongest": 48, "kinetic_energy_and_motion": "O 66%, Ca 22%"}, {"frequency_cm-1": 271, "symmetry": "A1", "area_percent_of_strongest": 24, "kinetic_energy_and_motion": "Ca 54%, O 38%"}, {"frequency_cm-1": 292, "symmetry": "A2", "area_percent_of_strongest": "<1", "kinetic_energy_and_motion": "O 80%; turns BO₃ groups"}, {"frequency_cm-1": 294, "symmetry": "B2", "area_percent_of_strongest": 2, "kinetic_energy_and_motion": "O 65%, Al 15%; shifts BO₃ groups"}, {"frequency_cm-1": 294, "symmetry": "A1", "area_percent_of_strongest": 8, "kinetic_energy_and_motion": "O 75%, Ca 18%"}, {"frequency_cm-1": 309, "symmetry": "B1", "area_percent_of_strongest": 8, "kinetic_energy_and_motion": "O 63%, Ca 21%"}, {"frequency_cm-1": 313, "symmetry": "B2", "area_percent_of_strongest": 7, "kinetic_energy_and_motion": "O 60%, Al 22%"}, {"frequency_cm-1": 321, "symmetry": "A1", "area_percent_of_strongest": 3, "kinetic_energy_and_motion": "O 63%, Al 19%"}, {"frequency_cm-1": 324, "symmetry": "A2", "area_percent_of_strongest": 1, "kinetic_energy_and_motion": "O 70%, Al 17%; turns BO₃ groups"}, {"frequency_cm-1": 324, "symmetry": "B1", "area_percent_of_strongest": 5, "kinetic_energy_and_motion": "O 67%, Ca 18%"}, {"frequency_cm-1": 344, "symmetry": "A1", "area_percent_of_strongest": 27, "kinetic_energy_and_motion": "O 71%, Ca 17%"}, {"frequency_cm-1": 353, "symmetry": "B1", "area_percent_of_strongest": "<1", "kinetic_energy_and_motion": "O 70%"}, {"frequency_cm-1": 354, "symmetry": "B2", "area_percent_of_strongest": 2, "kinetic_energy_and_motion": "O 72%, Ca 24%"}, {"frequency_cm-1": 401, "symmetry": "A2", "area_percent_of_strongest": 5, "kinetic_energy_and_motion": "O 71%"}, {"frequency_cm-1": 401, "symmetry": "B1", "area_percent_of_strongest": "<1", "kinetic_energy_and_motion": "O 58%, Al 36%"}, {"frequency_cm-1": 417, "symmetry": "A2", "area_percent_of_strongest": 1, "kinetic_energy_and_motion": "O 59%, Al 33%"}, {"frequency_cm-1": 419, "symmetry": "A1", "area_percent_of_strongest": 2, "kinetic_energy_and_motion": "Al 48%, O 47%"}, {"frequency_cm-1": 422, "symmetry": "B2", "area_percent_of_strongest": "<1", "kinetic_energy_and_motion": "O 53%, Al 43%"}, {"frequency_cm-1": 424, "symmetry": "B1", "area_percent_of_strongest": "<1", "kinetic_energy_and_motion": "O 66%, Al 28%"}, {"frequency_cm-1": 441, "symmetry": "A2", "area_percent_of_strongest": 8, "kinetic_energy_and_motion": "O 64%, Al 28%"}, {"frequency_cm-1": 485, "symmetry": "B2", "area_percent_of_strongest": "<1", "kinetic_energy_and_motion": "O 68%, B 17%"}, {"frequency_cm-1": 503, "symmetry": "A1", "area_percent_of_strongest": 100, "kinetic_energy_and_motion": "O 69%, B 21%"}, {"frequency_cm-1": 555, "symmetry": "B1", "area_percent_of_strongest": "<1", "kinetic_energy_and_motion": "Al 51%, O 40%"}, {"frequency_cm-1": 590, "symmetry": "A2", "area_percent_of_strongest": 1, "kinetic_energy_and_motion": "Al 52%, O 40%"}, {"frequency_cm-1": 652, "symmetry": "B2", "area_percent_of_strongest": "<1", "kinetic_energy_and_motion": "O 98%; bends BO₃ groups"}, {"frequency_cm-1": 656, "symmetry": "A1", "area_percent_of_strongest": 51, "kinetic_energy_and_motion": "O 93%; bends BO₃ groups"}, {"frequency_cm-1": 669, "symmetry": "A2", "area_percent_of_strongest": 7, "kinetic_energy_and_motion": "O 89%; bends BO₃ groups"}, {"frequency_cm-1": 675, "symmetry": "B1", "area_percent_of_strongest": "<1", "kinetic_energy_and_motion": "O 89%; bends BO₃ groups"}, {"frequency_cm-1": 687, "symmetry": "A1", "area_percent_of_strongest": 29, "kinetic_energy_and_motion": "O 50%, Al 29%, B 20%; stretches Al–O"}, {"frequency_cm-1": 706, "symmetry": "B2", "area_percent_of_strongest": "<1", "kinetic_energy_and_motion": "B 62%, O 29%; bends BO₃ groups"}, {"frequency_cm-1": 713, "symmetry": "B1", "area_percent_of_strongest": "<1", "kinetic_energy_and_motion": "B 70%, O 24%; bends BO₃ groups"}, {"frequency_cm-1": 718, "symmetry": "A2", "area_percent_of_strongest": 6, "kinetic_energy_and_motion": "B 74%, O 25%; bends BO₃ groups"}, {"frequency_cm-1": 739, "symmetry": "A2", "area_percent_of_strongest": "<1", "kinetic_energy_and_motion": "O 83%; bends BO₃ groups"}, {"frequency_cm-1": 743, "symmetry": "B2", "area_percent_of_strongest": "<1", "kinetic_energy_and_motion": "O 55%, Al 30%; stretches Al–O"}, {"frequency_cm-1": 744, "symmetry": "B1", "area_percent_of_strongest": 5, "kinetic_energy_and_motion": "O 83%; bends BO₃ groups"}, {"frequency_cm-1": 745, "symmetry": "A1", "area_percent_of_strongest": 2, "kinetic_energy_and_motion": "B 52%, O 34%; bends BO₃ groups"}, {"frequency_cm-1": 758, "symmetry": "B1", "area_percent_of_strongest": "<1", "kinetic_energy_and_motion": "Al 63%, O 32%; stretches Al–O"}, {"frequency_cm-1": 765, "symmetry": "A1", "area_percent_of_strongest": 1, "kinetic_energy_and_motion": "O 72%, Al 21%; bends BO₃ groups"}, {"frequency_cm-1": 766, "symmetry": "B2", "area_percent_of_strongest": "<1", "kinetic_energy_and_motion": "O 72%, Al 22%; bends BO₃ groups"}, {"frequency_cm-1": 770, "symmetry": "A2", "area_percent_of_strongest": 2, "kinetic_energy_and_motion": "Al 65%, O 33%; stretches Al–O"}, {"frequency_cm-1": 819, "symmetry": "B1", "area_percent_of_strongest": "<1", "kinetic_energy_and_motion": "O 82%, Al 18%; stretches Al–O"}, {"frequency_cm-1": 825, "symmetry": "A2", "area_percent_of_strongest": "<1", "kinetic_energy_and_motion": "O 82%, Al 18%; stretches Al–O"}, {"frequency_cm-1": 832, "symmetry": "B2", "area_percent_of_strongest": 9, "kinetic_energy_and_motion": "O 63%, Al 37%; stretches Al–O"}, {"frequency_cm-1": 832, "symmetry": "A1", "area_percent_of_strongest": "<1", "kinetic_energy_and_motion": "O 63%, Al 37%; stretches Al–O"}, {"frequency_cm-1": 994, "symmetry": "B1", "area_percent_of_strongest": 6, "kinetic_energy_and_motion": "O 95%; stretches B–O symmetrically"}, {"frequency_cm-1": 995, "symmetry": "A1", "area_percent_of_strongest": 38, "kinetic_energy_and_motion": "O 96%; stretches B–O symmetrically"}, {"frequency_cm-1": 997, "symmetry": "A2", "area_percent_of_strongest": "<1", "kinetic_energy_and_motion": "O 94%; stretches B–O symmetrically"}, {"frequency_cm-1": 997, "symmetry": "B2", "area_percent_of_strongest": 2, "kinetic_energy_and_motion": "O 95%; stretches B–O symmetrically"}, {"frequency_cm-1": 1244, "symmetry": "B2", "area_percent_of_strongest": "<1", "kinetic_energy_and_motion": "B 73%, O 27%; stretches B–O antisymmetrically"}, {"frequency_cm-1": 1248, "symmetry": "A1", "area_percent_of_strongest": "<1", "kinetic_energy_and_motion": "B 73%, O 26%; stretches B–O antisymmetrically"}, {"frequency_cm-1": 1274, "symmetry": "B1", "area_percent_of_strongest": "<1", "kinetic_energy_and_motion": "B 71%, O 29%; stretches B–O antisymmetrically"}, {"frequency_cm-1": 1287, "symmetry": "A2", "area_percent_of_strongest": "<1", "kinetic_energy_and_motion": "B 71%, O 29%; stretches B–O antisymmetrically"}, {"frequency_cm-1": 1312, "symmetry": "B1", "area_percent_of_strongest": "<1", "kinetic_energy_and_motion": "B 75%, O 25%; stretches B–O antisymmetrically"}, {"frequency_cm-1": 1336, "symmetry": "A2", "area_percent_of_strongest": 2, "kinetic_energy_and_motion": "B 73%, O 27%; stretches B–O antisymmetrically"}, {"frequency_cm-1": 1336, "symmetry": "B2", "area_percent_of_strongest": "<1", "kinetic_energy_and_motion": "B 74%, O 26%; stretches B–O antisymmetrically"}, {"frequency_cm-1": 1383, "symmetry": "A1", "area_percent_of_strongest": 8, "kinetic_energy_and_motion": "B 71%, O 29%; stretches B–O antisymmetrically"}], "optical_modes_by_where_symmetry_allows_them": {"Raman": "21A2", "Raman and infrared": "20A1 + 20B1 + 20B2"}, "mean_electronic_permittivity": 2.55}, "structure": {"cell": {"a": 8.259, "b": 15.232, "c": 5.751}, "sites": [["Ca", "8d", 0.1426, 0.093, 0], ["Al", "8d", 0.0136, 0.294, 0.2713], ["B", "8d", 0.2368, 0.39, 0.5342], ["O", "8d", 0.0316, 0.2332, 0.018], ["O", "8d", 0.131, 0.0579, 0.5632], ["O", "8d", 0.1511, 0.3671, 0.7316], ["O", "8d", 0.1881, 0.3611, 0.3169]], "relaxed_in": "r²SCAN", "starting_structure": "a measured one from the Crystallography Open Database"}, "ground_state": {"method": "r²SCAN", "program": "dft", "energy_above_hull_meV_per_atom": 10, "magnetic_order": "none"}, "notes_on_the_results": {"notes": ["In the vibration at 503 cm⁻¹, with the largest move of an atom taken as 0.1 Å, the first-order changes of length include +0.02 to +0.06 Å for Al–O (1.73 to 1.79 Å long, and changing most at 1.77) and −0.08 to +0.03 Å for Ca–O (2.33 to 2.57 Å long, and changing most at 2.33).", "Polar modes are given at their transverse frequencies, with only the Raman area that is scattered within about 15 cm⁻¹ of those. Their longitudinal and oblique waves scatter at other frequencies, up to 1389 cm⁻¹, and are left out of the lines, the total and the shares."]}, "run_times": {"this_property": ["r²SCAN DFPT Γ-point phonons, permittivity and Born charges with their ground state (28 atoms, 24 k-points, further k-points of its own for the field's response): 74 s on 16 vCPUs (AMD EPYC).", "r²SCAN DFPT Raman tensors and χ⁽²⁾ with their ground state (28 atoms, 12 k-points, 36-point k-mesh for the density and further k-points of its own for the field's response): 48 s on 16 vCPUs (AMD EPYC).", "Together these used 33 vCPU-minutes."]}}